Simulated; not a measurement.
{"series": "A free film of monoclinic (P2₁/c) HfO2 with (010) faces, 6 layers of cations thick, at its crystal's own lattice, with n × (HCl taken up) on each face of the cell", "what_changes": "the number n", "about": "These values are gathered from the members' own records, and the series may have further members that aren't given here. A pair of members is compared in the methods that have both. The methods disagree on it if two put it in opposite orders, each by more than any stated margin, and it's otherwise too close to tell if one is within that margin. Signs are counted likewise. A percentage is null where the mean size is within the margin. Agreement between methods doesn't show that they're right.", "quantities": [{"quantity": "the mean surface energy of its two faces, against free HCl at 0 K, in J/m²", "methods_and_checks": ["Single points, in VASP unless another code is named, on r²SCAN+rVV10 structures that the learned potential PET-MAD searched, at 0 K with static nuclei. One-shot HSE06 is HSE06's energy and levels on r²SCAN+rVV10's orbitals, without self-consistency. It hasn't been checked against measurements. A search with twice the effort, from another seed, found a lower form, by over 0.02 J/m², in 3 of 34 films with an ending or moved ions that keep their phase. The largest gain was 0.09 J/m², or 8% of their mean surface energy. The records give the forms so found, but a film with no such start may have missed as much."], "members": [{"member": "n = 1", "note": "It lies on another cut of the crystal than the one that breaks the fewest bonds, on which it ended higher or left its phase. Its cut leaves part of a rumpled layer on each face, so each of its layers here joins parts of two. Like films may lie on either cut, and a difference between them can be mainly due to that. The bare film that its change counts from lies on another cut of the crystal, so that change includes rearranging the film from one cut to the other.", "r²SCAN+rVV10": 0.633, "r²SCAN": 0.463, "PBEsol": 0.409, "LDA": 0.475, "one-shot HSE06": 0.347, "HSE06": 0.34}, {"member": "n = 2", "r²SCAN+rVV10": -0.095, "r²SCAN": -0.069, "PBEsol": -0.156, "LDA": -0.442, "one-shot HSE06": -0.004, "HSE06": -0.009}], "agreement": {"margin": 0.02, "all methods": {"on_each_member's_sign": {"agree": 1, "disagree": 0, "too_close_to_tell": 1}, "on_each_pair's_order": {"agree": 1, "disagree": 0}}, "r²SCAN against r²SCAN+rVV10": {"on_each_member's_sign": {"agree": 2, "disagree": 0}, "on_each_pair's_order": {"agree": 1, "disagree": 0}, "mean_difference": -0.072, "mean_absolute_difference_as_percent_of_the_mean_size": 26.9, "mean_absolute_difference_in_changes_between_members_as_percent_of_their_mean_size": 26.9}, "PBEsol against r²SCAN+rVV10": {"on_each_member's_sign": {"agree": 2, "disagree": 0}, "on_each_pair's_order": {"agree": 1, "disagree": 0}, "mean_difference": -0.143, "mean_absolute_difference_as_percent_of_the_mean_size": 39.1, "mean_absolute_difference_in_changes_between_members_as_percent_of_their_mean_size": 22.4}, "LDA against r²SCAN+rVV10": {"on_each_member's_sign": {"agree": 2, "disagree": 0}, "on_each_pair's_order": {"agree": 1, "disagree": 0}, "mean_difference": -0.253, "mean_absolute_difference_as_percent_of_the_mean_size": 69.4, "mean_absolute_difference_in_changes_between_members_as_percent_of_their_mean_size": 26.0}, "one-shot HSE06 against r²SCAN+rVV10": {"on_each_member's_sign": {"agree": 1, "disagree": 0, "too_close_to_tell": 1}, "on_each_pair's_order": {"agree": 1, "disagree": 0}, "mean_difference": -0.0975, "mean_absolute_difference_as_percent_of_the_mean_size": 51.8, "mean_absolute_difference_in_changes_between_members_as_percent_of_their_mean_size": 51.8}, "HSE06 against r²SCAN+rVV10": {"on_each_member's_sign": {"agree": 1, "disagree": 0, "too_close_to_tell": 1}, "on_each_pair's_order": {"agree": 1, "disagree": 0}, "mean_difference": -0.103, "mean_absolute_difference_as_percent_of_the_mean_size": 52.1, "mean_absolute_difference_in_changes_between_members_as_percent_of_their_mean_size": 52.1}}}, {"quantity": "the film's energy over the compound's usual crystal, against free HCl at 0 K, in meV per cation", "methods_and_checks": ["Single points, in VASP unless another code is named, on r²SCAN+rVV10 structures that the learned potential PET-MAD searched, at 0 K with static nuclei. One-shot HSE06 is HSE06's energy and levels on r²SCAN+rVV10's orbitals, without self-consistency. It hasn't been checked against measurements. A search with twice the effort, from another seed, found a lower form, by over 0.02 J/m², in 3 of 34 films with an ending or moved ions that keep their phase. The largest gain was 0.09 J/m², or 8% of their mean surface energy. The records give the forms so found, but a film with no such start may have missed as much."], "members": [{"member": "n = 1", "note": "It lies on another cut of the crystal than the one that breaks the fewest bonds, on which it ended higher or left its phase. Its cut leaves part of a rumpled layer on each face, so each of its layers here joins parts of two. Like films may lie on either cut, and a difference between them can be mainly due to that. The bare film that its change counts from lies on another cut of the crystal, so that change includes rearranging the film from one cut to the other.", "r²SCAN+rVV10": 173.6, "r²SCAN": 127.0, "PBEsol": 112.2, "LDA": 130.2, "one-shot HSE06": 95.1, "HSE06": 93.3}, {"member": "n = 2", "r²SCAN+rVV10": -26.1, "r²SCAN": -19.0, "PBEsol": -42.8, "LDA": -121.2, "one-shot HSE06": -1.0, "HSE06": -2.5}], "agreement": {"margin": 3.0, "all methods": {"on_each_member's_sign": {"agree": 1, "disagree": 0, "too_close_to_tell": 1}, "on_each_pair's_order": {"agree": 1, "disagree": 0}}, "r²SCAN against r²SCAN+rVV10": {"on_each_member's_sign": {"agree": 2, "disagree": 0}, "on_each_pair's_order": {"agree": 1, "disagree": 0}, "mean_difference": -19.7, "mean_absolute_difference_as_percent_of_the_mean_size": 26.9, "mean_absolute_difference_in_changes_between_members_as_percent_of_their_mean_size": 26.9}, "PBEsol against r²SCAN+rVV10": {"on_each_member's_sign": {"agree": 2, "disagree": 0}, "on_each_pair's_order": {"agree": 1, "disagree": 0}, "mean_difference": -39.0, "mean_absolute_difference_as_percent_of_the_mean_size": 39.1, "mean_absolute_difference_in_changes_between_members_as_percent_of_their_mean_size": 22.4}, "LDA against r²SCAN+rVV10": {"on_each_member's_sign": {"agree": 2, "disagree": 0}, "on_each_pair's_order": {"agree": 1, "disagree": 0}, "mean_difference": -69.2, "mean_absolute_difference_as_percent_of_the_mean_size": 69.4, "mean_absolute_difference_in_changes_between_members_as_percent_of_their_mean_size": 25.9}, "one-shot HSE06 against r²SCAN+rVV10": {"on_each_member's_sign": {"agree": 1, "disagree": 0, "too_close_to_tell": 1}, "on_each_pair's_order": {"agree": 1, "disagree": 0}, "mean_difference": -26.7, "mean_absolute_difference_as_percent_of_the_mean_size": 51.9, "mean_absolute_difference_in_changes_between_members_as_percent_of_their_mean_size": 51.9}, "HSE06 against r²SCAN+rVV10": {"on_each_member's_sign": {"agree": 1, "disagree": 0, "too_close_to_tell": 1}, "on_each_pair's_order": {"agree": 1, "disagree": 0}, "mean_difference": -28.3, "mean_absolute_difference_as_percent_of_the_mean_size": 52.0, "mean_absolute_difference_in_changes_between_members_as_percent_of_their_mean_size": 52.0}}}, {"quantity": "the film's gap, in eV", "methods_and_checks": ["Single points, in VASP unless another code is named, on r²SCAN+rVV10 structures that the learned potential PET-MAD searched, at 0 K with static nuclei. One-shot HSE06 is HSE06's energy and levels on r²SCAN+rVV10's orbitals, without self-consistency. The crystals' ionisation energies in HSE06, one-shot or self-consistent, against 9 from photoemission on oxides and GaN: 7% off on average (our mark is 10%), and 3 are too large in size; the changes between them are 71% off (mark 50%), and 24 of 27 go the right way. This missed our marks. A search with twice the effort, from another seed, found a lower form, by over 0.02 J/m², in 3 of 34 films with an ending or moved ions that keep their phase. The largest gain was 0.09 J/m², or 8% of their mean surface energy. The records give the forms so found, but a film with no such start may have missed as much. With hydrogen on the faces, the levels depend on which of several nearly tied arrangements is lowest. In 33 of our first 94 watered films with several forms, those within 0.1 eV of each other differed by over 0.5 eV in the vacuum's step, and by up to 1.9 eV, or 30% of an ionisation energy. One-shot gaps are wider than self-consistent ones by 10% in TiO2, 32% in CeO2, and within 5% of them in our other compounds that had both."], "members": [{"member": "n = 1", "note": "It lies on another cut of the crystal than the one that breaks the fewest bonds, on which it ended higher or left its phase. Its cut leaves part of a rumpled layer on each face, so each of its layers here joins parts of two. Like films may lie on either cut, and a difference between them can be mainly due to that. The bare film that its change counts from lies on another cut of the crystal, so that change includes rearranging the film from one cut to the other.", "r²SCAN+rVV10": 4.81, "one-shot HSE06": 6.02, "HSE06": 5.92}, {"member": "n = 2", "r²SCAN+rVV10": 4.0, "one-shot HSE06": 5.12, "HSE06": 4.98}], "agreement": {"margin": 0.05, "all methods": {"on_each_member's_sign": {"agree": 2, "disagree": 0}, "on_each_pair's_order": {"agree": 1, "disagree": 0}}, "one-shot HSE06 against r²SCAN+rVV10": {"on_each_member's_sign": {"agree": 2, "disagree": 0}, "on_each_pair's_order": {"agree": 1, "disagree": 0}, "mean_difference": 1.17, "mean_absolute_difference_as_percent_of_the_mean_size": 26.4, "mean_absolute_difference_in_changes_between_members_as_percent_of_their_mean_size": 11.1}, "HSE06 against r²SCAN+rVV10": {"on_each_member's_sign": {"agree": 2, "disagree": 0}, "on_each_pair's_order": {"agree": 1, "disagree": 0}, "mean_difference": 1.05, "mean_absolute_difference_as_percent_of_the_mean_size": 23.7, "mean_absolute_difference_in_changes_between_members_as_percent_of_their_mean_size": 16.0}}}, {"quantity": "the crystal's ionisation energy through the film's faces, as their mean, in eV", "methods_and_checks": ["Single points, in VASP unless another code is named, on r²SCAN+rVV10 structures that the learned potential PET-MAD searched, at 0 K with static nuclei. One-shot HSE06 is HSE06's energy and levels on r²SCAN+rVV10's orbitals, without self-consistency. The crystals' ionisation energies in HSE06, one-shot or self-consistent, against 9 from photoemission on oxides and GaN: 7% off on average (our mark is 10%), and 3 are too large in size; the changes between them are 71% off (mark 50%), and 24 of 27 go the right way. This missed our marks. A search with twice the effort, from another seed, found a lower form, by over 0.02 J/m², in 3 of 34 films with an ending or moved ions that keep their phase. The largest gain was 0.09 J/m², or 8% of their mean surface energy. The records give the forms so found, but a film with no such start may have missed as much. With hydrogen on the faces, the levels depend on which of several nearly tied arrangements is lowest. In 33 of our first 94 watered films with several forms, those within 0.1 eV of each other differed by over 0.5 eV in the vacuum's step, and by up to 1.9 eV, or 30% of an ionisation energy. One-shot gaps are wider than self-consistent ones by 10% in TiO2, 32% in CeO2, and within 5% of them in our other compounds that had both."], "members": [{"member": "n = 1", "note": "It lies on another cut of the crystal than the one that breaks the fewest bonds, on which it ended higher or left its phase. Its cut leaves part of a rumpled layer on each face, so each of its layers here joins parts of two. Like films may lie on either cut, and a difference between them can be mainly due to that. The bare film that its change counts from lies on another cut of the crystal, so that change includes rearranging the film from one cut to the other.", "r²SCAN+rVV10": 8.28, "one-shot HSE06": 9.02, "HSE06": 9.02}, {"member": "n = 2", "r²SCAN+rVV10": 8.44, "one-shot HSE06": 9.18, "HSE06": 9.19}], "agreement": {"margin": 0.05, "all methods": {"on_each_member's_sign": {"agree": 2, "disagree": 0}, "on_each_pair's_order": {"agree": 1, "disagree": 0}}, "one-shot HSE06 against r²SCAN+rVV10": {"on_each_member's_sign": {"agree": 2, "disagree": 0}, "on_each_pair's_order": {"agree": 1, "disagree": 0}, "mean_difference": 0.74, "mean_absolute_difference_as_percent_of_the_mean_size": 8.9, "mean_absolute_difference_in_changes_between_members_as_percent_of_their_mean_size": 0.0}, "HSE06 against r²SCAN+rVV10": {"on_each_member's_sign": {"agree": 2, "disagree": 0}, "on_each_pair's_order": {"agree": 1, "disagree": 0}, "mean_difference": 0.745, "mean_absolute_difference_as_percent_of_the_mean_size": 8.9, "mean_absolute_difference_in_changes_between_members_as_percent_of_their_mean_size": 6.2}}}, {"quantity": "the energy of the change from the bare film, against free HCl at 0 K, in eV for each (HCl taken up)", "methods_and_checks": ["Single points, in VASP unless another code is named, on r²SCAN+rVV10 structures that the learned potential PET-MAD searched, at 0 K with static nuclei. One-shot HSE06 is HSE06's energy and levels on r²SCAN+rVV10's orbitals, without self-consistency. It hasn't been checked against measurements. A search with twice the effort, from another seed, found a lower form, by over 0.02 J/m², in 3 of 34 films with an ending or moved ions that keep their phase. The largest gain was 0.09 J/m², or 8% of their mean surface energy. The records give the forms so found, but a film with no such start may have missed as much."], "members": [{"member": "n = 1", "note": "It lies on another cut of the crystal than the one that breaks the fewest bonds, on which it ended higher or left its phase. Its cut leaves part of a rumpled layer on each face, so each of its layers here joins parts of two. Like films may lie on either cut, and a difference between them can be mainly due to that. The bare film that its change counts from lies on another cut of the crystal, so that change includes rearranging the film from one cut to the other.", "r²SCAN+rVV10": -1.912, "r²SCAN": -1.809, "PBEsol": -1.758, "LDA": -2.069, "one-shot HSE06": -1.785, "HSE06": -1.794}, {"member": "n = 2", "r²SCAN+rVV10": -1.555, "r²SCAN": -1.343, "PBEsol": -1.344, "LDA": -1.788, "one-shot HSE06": -1.181, "HSE06": -1.184}], "agreement": {"margin": 0.03, "all methods": {"on_each_member's_sign": {"agree": 2, "disagree": 0}, "on_each_pair's_order": {"agree": 1, "disagree": 0}}, "r²SCAN against r²SCAN+rVV10": {"on_each_member's_sign": {"agree": 2, "disagree": 0}, "on_each_pair's_order": {"agree": 1, "disagree": 0}, "mean_difference": 0.157, "mean_absolute_difference_as_percent_of_the_mean_size": 9.1, "mean_absolute_difference_in_changes_between_members_as_percent_of_their_mean_size": 30.5}, "PBEsol against r²SCAN+rVV10": {"on_each_member's_sign": {"agree": 2, "disagree": 0}, "on_each_pair's_order": {"agree": 1, "disagree": 0}, "mean_difference": 0.182, "mean_absolute_difference_as_percent_of_the_mean_size": 10.5, "mean_absolute_difference_in_changes_between_members_as_percent_of_their_mean_size": 16.0}, "LDA against r²SCAN+rVV10": {"on_each_member's_sign": {"agree": 2, "disagree": 0}, "on_each_pair's_order": {"agree": 1, "disagree": 0}, "mean_difference": -0.195, "mean_absolute_difference_as_percent_of_the_mean_size": 11.2, "mean_absolute_difference_in_changes_between_members_as_percent_of_their_mean_size": 21.3}, "one-shot HSE06 against r²SCAN+rVV10": {"on_each_member's_sign": {"agree": 2, "disagree": 0}, "on_each_pair's_order": {"agree": 1, "disagree": 0}, "mean_difference": 0.25, "mean_absolute_difference_as_percent_of_the_mean_size": 14.5, "mean_absolute_difference_in_changes_between_members_as_percent_of_their_mean_size": 69.2}, "HSE06 against r²SCAN+rVV10": {"on_each_member's_sign": {"agree": 2, "disagree": 0}, "on_each_pair's_order": {"agree": 1, "disagree": 0}, "mean_difference": 0.244, "mean_absolute_difference_as_percent_of_the_mean_size": 14.1, "mean_absolute_difference_in_changes_between_members_as_percent_of_their_mean_size": 70.9}}}, {"quantity": "the mean surface stress, in N/m", "methods_and_checks": ["Single points, in VASP unless another code is named, on r²SCAN+rVV10 structures that the learned potential PET-MAD searched, at 0 K with static nuclei. One-shot HSE06 is HSE06's energy and levels on r²SCAN+rVV10's orbitals, without self-consistency. It hasn't been checked against measurements. A search with twice the effort, from another seed, found a lower form, by over 0.02 J/m², in 3 of 34 films with an ending or moved ions that keep their phase. The largest gain was 0.09 J/m², or 8% of their mean surface energy. The records give the forms so found, but a film with no such start may have missed as much."], "members": [{"member": "n = 1", "note": "It lies on another cut of the crystal than the one that breaks the fewest bonds, on which it ended higher or left its phase. Its cut leaves part of a rumpled layer on each face, so each of its layers here joins parts of two. Like films may lie on either cut, and a difference between them can be mainly due to that. The bare film that its change counts from lies on another cut of the crystal, so that change includes rearranging the film from one cut to the other.", "r²SCAN+rVV10": -1.23}, {"member": "n = 2", "r²SCAN+rVV10": -3.04}]}]}